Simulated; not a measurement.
{"title": "Selective deposition: binding and first reactions of RuCp₂ [bis(cyclopentadienyl)ruthenium] on β-Si₃N₄(0001) with 6.0 Si–H and 6.0 NH per nm²", "notation": "A star marks what is bound to the surface. Cp is cyclopentadienyl.", "series": [{"series": "Selective deposition: RuCp₂ [bis(cyclopentadienyl)ruthenium] on each surface", "what_changes": "the surface"}, {"series": "Selective deposition: each precursor on β-Si₃N₄(0001) with 6.0 Si–H and 6.0 NH per nm²", "what_changes": "the precursor"}], "method": {"slab": "The slab was cut from the bulk crystal, with five atomic planes. Its lowest layers are held at the bulk's places, and their cut bonds are capped with H. Its top was annealed with the learned potential PET-MAD-S 1.6, and r²SCAN+rVV10 then chose among several forms. For this record DFT relaxed all but the 60 held atoms of the slab's 141 (Si₄₅N₆₀H₃₆), in a periodic cell of 13.16 by 13.16 Å at 120° (1.50 nm²) that is 27.5 Å high.", "dft": "Plane-wave PAW DFT, with a cutoff of 510 eV (around which the plane waves fade out), the Γ point alone, Gaussian smearing of 0.01 eV and a dipole correction. Each gas is one molecule in a box, at the same cutoff. Structures were converged on r²SCAN+rVV10's own forces, to 0.03 eV/Å unless a doubt says otherwise, by our optimiser, in which a learned potential only chooses the next point. Each energy is then a single point with a search for lower electronic states, magnetic ones included. The values in HSE06-D3(BJ), optB88-vdW, rev-vdW-DF2 and ωB97M-V are such single points on r²SCAN+rVV10's structures, and not those methods' own minima or saddles.", "search_for_poses": "Poses of the whole molecule were proposed by the learned potential PET-MAD-S 1.6.0 and another learned potential, from 240 starts and by brief heating. DFT relaxed 6 of the lowest. The bound state is the lowest that stayed whole, of those and of the reactions' own starts, and a lower one may exist.", "search_for_reactions": "The sorts of reaction were chosen by rule, from the molecule's groups and the face's sites. Each was searched with the potential PET-MAD (PET-MAD-S 1.6, learned from r²SCAN without spin), with D3(BJ) added, from many docked starts at a few sites of each kind and from the lowest poses, by climbing from half-made bonds and by driving them. A second search with a learned potential proposed further paths. DFT followed the likeliest paths of the likeliest sorts, going by their tops and by how firmly their products are held. A product is its own path's, and a lower one may lie at another site. A saddle has a negative curvature in DFT, and was followed down on both sides. No barrier was searched for between the gas, the bound state and a path's own start. A lower path, or another reaction altogether, may exist.", "warnings": "The optimiser's points go through the program's interface for dynamics, which can warn of a trajectory's energy whenever the search jumps to an unrelated structure. A real change of electronic state at a given structure shows against its single point, and is then listed as a doubt.", "states": "All of these are r²SCAN+rVV10's, unless a key names another method. An atom's number is its place in the cell, and a bonded neighbour is any atom within about 1.3 times the sum of the covalent radii, which at a saddle can be a mere contact. Energies count from the surface before the step, with any arriving gas far away. An imaginary wavenumber is from DFT's curvature along a direction that the optimiser's model gave, so its size is a lower limit. A slab's gap and edges are those of the whole thin slab at its k-points, surface states and underside included, so they aren't the material's own. Where a molecule has no bound empty level, its LUMO is a state of its box. The dipole is the whole cell's, and is positive where its positive end is on top. Lists of vibrations hold the other atoms still, and so can give a smaller imaginary one. Positions are those of the molecule and the atoms that hold it, with the vacuum along +z."}, "known_errors": ["This method's transition states missed our check against measurements: r²SCAN+rVV10 put 18 of 19, mostly of small molecules on silicon and metals, lower against the gas than experiments do, and was off by 0.38 eV on average (76% of their mean size, or 3.7 decades in a rate at 250 °C), and rev-vdW-DF2 by 0.30 eV (59%). A second check judged r²SCAN+rVV10's mean errors by pass marks that we fixed beforehand. Its measurements are mostly of small molecules, and its desorptions mostly of weakly bound ones, near 200 K. The 55 free-energy barriers to desorption from metals were 22% off, mostly too high, which passes, but is no better than guessing one value for all (rev-vdW-DF2 was 30% off, mostly too low, and misses). Without Au and Ag r²SCAN+rVV10's error is 32%, which would miss. The 31 on bare oxides and graphite were 18% off, which passes (rev-vdW-DF2 was 29% off, and misses). The 20 prefactors of desorption were 1.5 decades off, mostly too high, which only just passes, but is no better than guessing one value for all. The 16 free-energy barriers to a first reaction on metals were 26% off, mostly too low, which misses (rev-vdW-DF2 was 26% off, mostly too low, and misses). The 14 free-energy barriers to a layer's decomposition on metals were 51% off, mostly too high, which misses, and is no better than guessing one value for all (rev-vdW-DF2 was 50% off, and misses). The worst was four times too high, in a perfect layer that left its fragments no free site, and 3 more layers gave no value. The 10 chances that a precursor reacts at a collision were 4.2 decades off, too high in 8, which misses, and is no better than guessing one value for all (rev-vdW-DF2 was 4.0 decades off, too high in 8, and misses). About half of those references are our estimates from the dose that saturates a face, whereas the calculation is for its best site. The 12 chances that H₂ or CH₄ reacts at a collision with a metal were 1.6 decades off, too high in 12, which passes (rev-vdW-DF2 was 1.0 decades off, too high in 10, and passes). The 43 full layers' densities were 27% off, which misses. On metals the outcome was right for 42 of 43 molecules that react on heating, and 18 of 27 that leave whole, which misses. Another 5 of its slowest cases hadn't ended. No rate was checked for a precursor of Mo, Ru or Hf, on a native oxide, or for any precursor on a layer.", "In r²SCAN+rVV10, 39 bound states moved by 0.02 eV on average (1% of the binding), and by 0.2 eV at most. The tops of 34 fastest reactions moved by 0.11 eV (11% of the barrier): four were lower by 0.1 to 0.5 eV, and three were higher, the worst by 0.8 and 1.2 eV. Once a slower reaction's top fell by 0.5 eV, which made it the fastest. Both searches share their potentials and their rules for sites, so they can miss the same path.", "Outside the rates, energies are electronic ones, extrapolated to no smearing, with no zero-point, thermal or entropy terms and no spin–orbit coupling. They hold for this slab and coverage, and the slab's size wasn't varied for this case.", "The face is one ideal slab, without steps, defects or impurities other than any that its description names, and it carries one such molecule in each cell.", "These are calculated steps on ideal slabs, and no forecast of whether or where a film grows, even where the methods agree. A rule that we built on such steps called 22 of 50 published cases of selective deposition rightly (44%), where always saying “no selectivity” gets 25."], "doubts": ["The crystal's own narrow channels run straight through the slab, to its held back."], "binding": {"value": {"quantity": "adsorption energy, which is negative where it binds. With its sign turned it's the barrier to desorption, if none lies in the way of adsorption", "eV": {"r²SCAN+rVV10": -0.63, "HSE06-D3(BJ)": -0.77, "optB88-vdW": -0.73, "rev-vdW-DF2": -0.55, "ωB97M-V": -0.75}, "agreement": "The slab's 5 methods with dispersion agree on the sign, and span 0.22 eV, or 35% of r²SCAN+rVV10's value."}, "relaxed_poses_above_the_lowest_in_r²SCAN+rVV10_eV": "0.00, 0.00, 0.00, 0.00, 0.01, 0.07. These are the relaxations' own energies, before any search for a lower magnetic state.", "held_by": "no bond or hydrogen bond, going by distances", "shortest_distances_Å": {"its H to the face's H": 2.02}, "states": {"the surface alone": {"bonded_neighbours_Å": {"H127": "N103 1.01", "H130": "N97 1.01"}, "bader_charges_e": {"H127": 0.39, "H130": 0.39}, "gap_eV": {"r²SCAN+rVV10": 4.58, "HSE06-D3(BJ)": 4.99}, "band_edges_from_the_vacuum_eV": {"r²SCAN+rVV10": {"highest_filled": -5.17, "lowest_empty": -0.59}, "HSE06-D3(BJ)": {"highest_filled": -5.73, "lowest_empty": -0.74}}, "dipole_e_Å": -0.03}, "the free molecule": {"bonded_neighbours_Å": {"Ru142": "10 C at 2.18 to 2.18", "H149": "C144 1.08"}, "bader_charges_e": {"Ru142": 0.66, "H149": 0.04}, "homo_lumo_gap_eV": {"r²SCAN+rVV10": 4.29, "HSE06-D3(BJ)": 5.16}}, "the bound molecule": {"bonded_neighbours_Å": {"H127": "N103 1.01", "H130": "N97 1.01", "Ru142": "10 C at 2.17 to 2.19", "H149": "C144 1.08"}, "bader_charges_e": {"H127": 0.4, "H130": 0.4, "Ru142": 0.67, "H149": 0.04, "sum over the atoms from the gas": 0.0}, "gap_eV": {"r²SCAN+rVV10": 4.2, "HSE06-D3(BJ)": 4.93}, "dipole_e_Å": 0.13}}, "vibrations": {"method": "r²SCAN+rVV10, harmonic, with imaginary wavenumbers written as negative", "moving_atoms": "C10H10Ru", "zero_point_energy_less_the_reactants_eV": 0.03, "wavenumbers_per_cm": [3233, 3233, 3223, 3222, 3221, 3214, 3208, 3207, 3205, 3187, 1436, 1435, 1433, 1431, 1385, 1382, 1366, 1364, 1276, 1274, 1121, 1118, 1077, 1072, 1068, 1063, 1023, 1019, 1012, 1008, 923, 906, 898, 889, 862, 850, 848, 846, 832, 830, 822, 819, 814, 808, 615, 612, 592, 590, 451, 449, 396, 394, 380, 333, 168, 152, 97, 81, 73, 42, 32, 26, 9]}, "positions_Å": "N97 -0.13 9.94 12.96; N103 -4.48 10.35 12.95; H127 -4.11 10.69 13.82; H130 -0.58 10.15 13.84; Ru142 -1.26 10.09 17.02; C143 -3.26 10.53 16.30; C144 -2.31 11.29 15.54; C145 -1.62 12.16 16.44; C146 -2.14 11.94 17.75; C147 -3.16 10.94 17.67; H148 -3.93 9.78 15.92; H149 -2.16 11.23 14.48; H150 -0.84 12.86 16.18; H151 -1.82 12.45 18.65; H152 -3.74 10.56 18.49; C153 -0.90 7.94 17.17; C154 -0.60 8.56 18.42; C155 0.47 9.49 18.21; C156 0.82 9.44 16.82; C157 -0.03 8.48 16.18; H158 -1.66 7.19 17.00; H159 -1.08 8.36 19.36; H160 0.92 10.12 18.96; H161 1.59 10.03 16.34; H162 0.00 8.21 15.14"}, "reactions": [{"sort": "exchange of its C₅H₅ with the face's Si–H", "equation": "Si–H* + RuCp₂ → Si–Ru(C₅H₅)* + CpH", "reacting_bonds": {"where_the_path's_search_began": "at a SiH bonded to three N, with that group's own hydrogen", "bonds_to_form": ["H139–C153", "Ru142–Si91"], "bonds_to_break": ["Si91–H139"], "bonds_free_to_break_or_stay": ["Ru142–C153", "Ru142–C154", "Ru142–C155", "Ru142–C156", "Ru142–C157"]}, "outcome": "Three saddles were found on the path. Another proposed path has a saddle 0.24 eV lower in r²SCAN+rVV10, but was passed over, as its product was poorer or its other stages higher or not found.", "values": [{"quantity": "barrier, from the bound molecule to the highest saddle", "eV": {"r²SCAN+rVV10": 2.62, "HSE06-D3(BJ)": 2.76, "optB88-vdW": 2.48, "rev-vdW-DF2": 2.49, "ωB97M-V": 3.1}, "agreement": "The slab's 5 methods with dispersion span 0.62 eV, or 24% of r²SCAN+rVV10's value."}, {"quantity": "energy of the highest saddle, from the reactants apart", "eV": {"r²SCAN+rVV10": 1.99, "HSE06-D3(BJ)": 1.99, "optB88-vdW": 1.75, "rev-vdW-DF2": 1.94, "ωB97M-V": 2.35}, "agreement": "The slab's 5 methods with dispersion agree on the sign, and span 0.60 eV, or 30% of r²SCAN+rVV10's value."}, {"quantity": "reaction energy with all the products on the surface, from the reactants apart", "eV": {"r²SCAN+rVV10": 1.52, "HSE06-D3(BJ)": 1.4, "optB88-vdW": 1.24, "rev-vdW-DF2": 1.46, "ωB97M-V": 1.64}, "agreement": "The slab's 5 methods with dispersion agree on the sign, and span 0.40 eV, or 26% of r²SCAN+rVV10's value."}, {"quantity": "reaction energy with the by-product in the gas, from the reactants apart", "eV": {"r²SCAN+rVV10": 2.04, "HSE06-D3(BJ)": 1.86, "optB88-vdW": 1.76, "rev-vdW-DF2": 1.91, "ωB97M-V": 2.04}, "agreement": "The slab's 5 methods with dispersion agree on the sign, and span 0.28 eV, or 14% of r²SCAN+rVV10's value."}, {"quantity": "desorption energy of the by-product, which includes the surface's relaxation afterwards, with no barrier searched for", "eV": {"r²SCAN+rVV10": 0.52, "HSE06-D3(BJ)": 0.46, "optB88-vdW": 0.53, "rev-vdW-DF2": 0.44, "ωB97M-V": 0.39}, "agreement": "The slab's 5 methods with dispersion agree on the sign, and span 0.14 eV, or 27% of r²SCAN+rVV10's value."}], "notes": ["Where two minima follow each other on the path, the saddle between them wasn't located. They can differ in conformation or in bonding."], "states": [{"state": "the path's start", "is": "a minimum", "energy_eV": -0.63, "lengths_Å": {"H139–C153": 3.06, "Ru142–Si91": 4.62, "Si91–H139": 1.47, "Ru142–C153": 2.18, "Ru142–C154": 2.19, "Ru142–C155": 2.19, "Ru142–C156": 2.18, "Ru142–C157": 2.17}, "bonded_neighbours_Å": {"Si91": "H139 1.47, N104 1.72, N94 1.73, N76 1.73", "H139": "Si91 1.47", "Ru142": "10 C at 2.17 to 2.19", "C153": "H158 1.08, C157 1.43, C154 1.43, Ru142 2.18", "C154": "H159 1.08, C155 1.43, C153 1.43, Ru142 2.19", "C155": "H160 1.08, C156 1.43, C154 1.43, Ru142 2.19", "C156": "H161 1.08, C155 1.43, C157 1.43, Ru142 2.18", "C157": "H162 1.08, C153 1.43, C156 1.43, Ru142 2.17"}, "bader_charges_e": {"Si91": 3.13, "H139": -0.72, "Ru142": 0.67, "C153": -0.11, "C154": -0.14, "C155": -0.11, "C156": -0.11, "C157": -0.1, "sum over the atoms from the gas": 0.0}, "gap_eV": {"r²SCAN+rVV10": 4.19, "HSE06-D3(BJ)": 4.94}, "dipole_e_Å": 0.12}, {"state": "saddle 1", "is": "a saddle", "energy_eV": 1.72, "lengths_Å": {"H139–C153": 3.18, "Ru142–Si91": 3.6, "Si91–H139": 1.51, "Ru142–C153": 2.39, "Ru142–C154": 2.2, "Ru142–C155": 2.43, "Ru142–C156": 2.93, "Ru142–C157": 2.88}, "angles_deg": {"Si91–H139–C153": 135, "Ru142–C153–H139": 42, "H139–Si91–Ru142": 11, "C153–Ru142–Si91": 92, "C154–Ru142–Si91": 87, "C155–Ru142–Si91": 118, "C156–Ru142–Si91": 137, "C157–Ru142–Si91": 121}, "imaginary_wavenumber_per_cm": 134, "bonded_neighbours_Å": {"Si91": "H139 1.51, N104 1.72, N94 1.72, N76 1.73", "H139": "Si91 1.51", "Ru142": "8 C at 2.08 to 2.43", "C153": "H158 1.08, C154 1.43, C157 1.45, Ru142 2.39", "C154": "H159 1.08, C155 1.42, C153 1.43, Ru142 2.20", "C155": "H160 1.08, C154 1.42, C156 1.44, Ru142 2.43", "C156": "H161 1.08, C157 1.38, C155 1.44", "C157": "H162 1.08, C156 1.38, C153 1.45"}, "bader_charges_e": {"Si91": 3.11, "H139": -0.69, "Ru142": 0.65, "C153": -0.18, "C154": -0.2, "C155": -0.13, "C156": -0.05, "C157": -0.05}, "gap_eV": {"r²SCAN+rVV10": 1.61, "HSE06-D3(BJ)": 2.61}, "dipole_e_Å": -0.05}, {"state": "intermediate 1", "is": "a minimum", "energy_eV": 1.33, "lengths_Å": {"H139–C153": 2.74, "Ru142–Si91": 2.65, "Si91–H139": 1.61, "Ru142–C153": 2.33, "Ru142–C154": 2.26, "Ru142–C155": 3.13, "Ru142–C156": 3.6, "Ru142–C157": 3.2}, "other_bonds_since_the_reactants": "H139–Ru142 formed"}, {"state": "saddle 2", "is": "a saddle", "energy_eV": 1.72, "lengths_Å": {"H139–C153": 2.38, "Ru142–Si91": 2.6, "Si91–H139": 1.73, "Ru142–C153": 2.27, "Ru142–C154": 2.3, "Ru142–C155": 3.12, "Ru142–C156": 3.53, "Ru142–C157": 3.1}, "angles_deg": {"Si91–H139–C153": 155, "Ru142–C153–H139": 40, "H139–Si91–Ru142": 37, "C153–Ru142–Si91": 111, "C154–Ru142–Si91": 105, "C155–Ru142–Si91": 127, "C156–Ru142–Si91": 144, "C157–Ru142–Si91": 136}, "imaginary_wavenumber_per_cm": 390, "bonded_neighbours_Å": {"Si91": "H139 1.73, N104 1.73, N94 1.75, N76 1.77, Ru142 2.60", "H139": "Ru142 1.60, Si91 1.73", "Ru142": "H139 1.60, C145 2.13, C144 2.16, C143 2.19, C146 2.22, C147 2.24, C153 2.27, C154 2.30, Si91 2.60", "C153": "H158 1.08, C157 1.43, C154 1.44, Ru142 2.27", "C154": "H159 1.08, C155 1.42, C153 1.44, Ru142 2.30", "C155": "H160 1.08, C156 1.40, C154 1.42", "C156": "H161 1.08, C157 1.39, C155 1.40", "C157": "H162 1.08, C156 1.39, C153 1.43"}, "bader_charges_e": {"Si91": 2.81, "H139": -0.43, "Ru142": 0.54, "C153": -0.15, "C154": -0.2, "C155": -0.06, "C156": -0.04, "C157": -0.05}, "gap_eV": {"r²SCAN+rVV10": 1.59, "HSE06-D3(BJ)": 2.43}, "dipole_e_Å": 0.13}, {"state": "intermediate 2", "is": "a minimum", "energy_eV": 1.43, "lengths_Å": {"H139–C153": 2.42, "Ru142–Si91": 2.55, "Si91–H139": 2.29, "Ru142–C153": 2.13, "Ru142–C154": 2.31, "Ru142–C155": 2.95, "Ru142–C156": 2.99, "Ru142–C157": 2.35}, "other_bonds_since_the_reactants": "H139–Ru142 formed"}, {"state": "intermediate 3", "is": "a minimum", "energy_eV": 1.18, "lengths_Å": {"H139–C153": 2.72, "Ru142–Si91": 2.42, "Si91–H139": 1.73, "Ru142–C153": 3.06, "Ru142–C154": 2.25, "Ru142–C155": 3.18, "Ru142–C156": 4.07, "Ru142–C157": 4.01}, "other_bonds_since_the_reactants": "N102–Ru142 and H139–Ru142 formed"}, {"state": "saddle 3", "is": "a saddle", "energy_eV": 1.99, "lengths_Å": {"H139–C153": 1.46, "Ru142–Si91": 2.4, "Si91–H139": 2.73, "Ru142–C153": 2.69, "Ru142–C154": 2.38, "Ru142–C155": 3.27, "Ru142–C156": 3.87, "Ru142–C157": 3.59}, "angles_deg": {"Si91–H139–C153": 127, "Ru142–C153–H139": 34, "H139–Si91–Ru142": 38, "C153–Ru142–Si91": 96, "C154–Ru142–Si91": 106, "C155–Ru142–Si91": 128, "C156–Ru142–Si91": 131, "C157–Ru142–Si91": 114}, "imaginary_wavenumber_per_cm": 682, "bonded_neighbours_Å": {"Si91": "N104 1.75, N94 1.78, N76 1.79, Ru142 2.40", "H139": "Ru142 1.69", "Ru142": "H139 1.69, C143 2.17, C144 2.18, C145 2.18, C147 2.27, C146 2.27, C154 2.38, Si91 2.40, N102 2.41", "C153": "H158 1.08, C157 1.42, C154 1.48", "C154": "H159 1.08, C155 1.42, C153 1.48, Ru142 2.38", "C155": "H160 1.08, C156 1.40, C154 1.42", "C156": "H161 1.08, C155 1.40, C157 1.40", "C157": "H162 1.08, C156 1.40, C153 1.42"}, "bader_charges_e": {"Si91": 2.4, "H139": 0.03, "Ru142": 0.4, "C153": -0.1, "C154": -0.19, "C155": -0.07, "C156": -0.05, "C157": -0.06}, "gap_eV": {"r²SCAN+rVV10": 2.08, "HSE06-D3(BJ)": 2.98}, "dipole_e_Å": -0.07, "other_bonds_since_the_reactants": "N102–Ru142 formed"}, {"state": "the path's end", "is": "a minimum", "energy_eV": 1.52, "lengths_Å": {"H139–C153": 1.09, "Ru142–Si91": 2.37, "Si91–H139": 4.26, "Ru142–C153": 3.28, "Ru142–C154": 2.22, "Ru142–C155": 3.16, "Ru142–C156": 4.32, "Ru142–C157": 4.39}, "bonded_neighbours_Å": {"Si91": "N104 1.75, N94 1.78, N76 1.79, Ru142 2.37", "H139": "C153 1.09", "Ru142": "H159 1.83, C144 2.15, C143 2.17, C145 2.18, C154 2.22, C146 2.29, C147 2.30, N102 2.36, Si91 2.37", "C153": "H139 1.09, H158 1.10, C157 1.49, C154 1.51", "C154": "H159 1.16, C155 1.37, C153 1.51, Ru142 2.22", "C155": "H160 1.08, C154 1.37, C156 1.45", "C156": "H161 1.08, C157 1.35, C155 1.45", "C157": "H162 1.08, C156 1.35, C153 1.49"}, "bader_charges_e": {"Si91": 2.38, "H139": 0.04, "Ru142": 0.35, "C153": 0.02, "C154": -0.15, "C155": -0.07, "C156": -0.04, "C157": -0.05}, "gap_eV": {"r²SCAN+rVV10": 2.17, "HSE06-D3(BJ)": 3.07}, "dipole_e_Å": 0.05, "other_bonds_since_the_reactants": "N102–Ru142 and Ru142–H159 formed"}, {"state": "the surface after the step", "is": "a minimum", "lengths_Å": {"Ru142–Si91": 2.34}, "bonded_neighbours_Å": {"Si91": "N104 1.75, N94 1.77, N76 1.78, Ru142 2.34", "Ru142": "C145 2.10, C146 2.10, C144 2.15, C143 2.23, C147 2.27, N102 2.24, Si91 2.34"}, "bader_charges_e": {"Si91": 2.36, "Ru142": 0.28}, "gap_eV": {"r²SCAN+rVV10": 1.76, "HSE06-D3(BJ)": 2.83}, "band_edges_from_the_vacuum_eV": {"r²SCAN+rVV10": {"highest_filled": -4.34, "lowest_empty": -2.58}, "HSE06-D3(BJ)": {"highest_filled": -4.87, "lowest_empty": -2.04}}, "dipole_e_Å": -0.07, "other_bonds_since_the_reactants": "N102–Ru142 formed"}, {"state": "the leaving gas", "is": "a molecule of C₅H₆", "lengths_Å": {"H139–C153": 1.1}, "bonded_neighbours_Å": {"H139": "C153 1.10", "C153": "H158 1.10, H139 1.10, C157 1.50, C154 1.50", "C154": "H159 1.08, C155 1.35, C153 1.50", "C155": "H160 1.08, C154 1.35, C156 1.46", "C156": "H161 1.08, C157 1.35, C155 1.46", "C157": "H162 1.08, C156 1.35, C153 1.50"}, "bader_charges_e": {"H139": 0.03, "C153": 0.02, "C154": -0.05, "C155": -0.04, "C156": -0.04, "C157": -0.05}, "homo_lumo_gap_eV": {"r²SCAN+rVV10": 4.15, "HSE06-D3(BJ)": 5.0}}], "vibrations_at_its_top": {"method": "r²SCAN+rVV10, harmonic, with imaginary wavenumbers written as negative", "moving_atoms": "C10H12NRuSi", "zero_point_energy_less_the_reactants_eV": -0.06, "wavenumbers_per_cm": [3421, 3261, 3245, 3242, 3225, 3216, 3211, 3202, 3177, 3163, 3154, 1647, 1471, 1470, 1466, 1424, 1388, 1375, 1372, 1350, 1293, 1273, 1157, 1137, 1133, 1131, 1098, 1086, 1073, 1066, 1057, 1038, 992, 978, 942, 913, 911, 889, 872, 843, 842, 836, 834, 829, 804, 793, 764, 738, 724, 671, 628, 601, 596, 579, 543, 523, 507, 480, 423, 410, 377, 316, 288, 212, 194, 185, 165, 134, 117, 116, 97, 78, 68, 59, -693]}, "positions_Å": {"saddle 3": "N76 0.22 5.23 11.57; Si91 1.03 5.22 13.16; N94 2.13 3.82 13.18; N104 2.18 6.52 12.93; H139 0.20 4.31 15.59; Ru142 -0.49 5.71 14.95; C143 -0.15 7.79 15.49; C144 0.96 7.01 15.93; C145 0.47 6.07 16.88; C146 -0.92 6.32 17.10; C147 -1.31 7.37 16.26; H148 -0.12 8.57 14.76; H149 1.99 7.14 15.63; H150 1.06 5.32 17.40; H151 -1.56 5.73 17.73; H152 -2.31 7.77 16.17; C153 -0.70 3.19 15.85; C154 -1.87 3.79 15.17; C155 -2.91 3.85 16.13; C156 -2.41 3.37 17.35; C157 -1.08 2.97 17.20; H158 0.05 2.55 15.39; H159 -2.03 3.71 14.10; H160 -3.90 4.23 15.96; H161 -2.98 3.32 18.27; H162 -0.45 2.55 17.97", "the surface after the step": "N76 0.22 5.22 11.52; Si91 1.03 5.20 13.10; N94 2.14 3.82 13.17; N102 -1.97 6.22 13.03; N104 2.15 6.53 12.94; Ru142 -0.56 5.80 14.71; C143 -0.84 6.42 16.84; C144 0.37 5.65 16.64; C145 -0.02 4.37 16.16; C146 -1.46 4.39 15.99; C147 -1.96 5.64 16.49; H148 -0.87 7.45 17.16; H149 1.37 5.97 16.89; H150 0.64 3.53 15.96; H151 -2.06 3.54 15.67; H152 -2.99 5.95 16.52"}}, {"sort": "exchange of its C₅H₅ with the face's N–H", "equation": "N–H* + RuCp₂ → N–Ru(C₅H₅)* + CpH", "reacting_bonds": {"where_the_path's_search_began": "at an NH bonded to two Si, with that group's own hydrogen", "bonds_to_form": ["H131–C147", "Ru142–N98"], "bonds_to_break": ["N98–H131"], "bonds_free_to_break_or_stay": ["Ru142–C143", "Ru142–C144", "Ru142–C145", "Ru142–C146", "Ru142–C147"]}, "outcome": "4 saddles were found on the path.", "doubts": ["Some of these results are doubtful; see the notes after them."], "values": [{"quantity": "barrier, from the bound molecule to the highest saddle", "eV": {"r²SCAN+rVV10": 3.1, "HSE06-D3(BJ)": 3.23, "optB88-vdW": 2.96, "rev-vdW-DF2": 2.99, "ωB97M-V": 3.49}, "agreement": "The slab's 5 methods with dispersion span 0.53 eV, or 17% of r²SCAN+rVV10's value."}, {"quantity": "energy of the highest saddle, from the reactants apart", "eV": {"r²SCAN+rVV10": 2.47, "HSE06-D3(BJ)": 2.46, "optB88-vdW": 2.23, "rev-vdW-DF2": 2.44, "ωB97M-V": 2.74}, "agreement": "The slab's 5 methods with dispersion agree on the sign, and span 0.51 eV, or 21% of r²SCAN+rVV10's value."}, {"quantity": "energy of the path's last minimum, from the reactants apart. It lies near or above the products apart, and no barrier between the two is known", "eV": {"r²SCAN+rVV10": 2.35, "HSE06-D3(BJ)": 2.43, "optB88-vdW": 2.03, "rev-vdW-DF2": 2.28, "ωB97M-V": 2.83}, "agreement": "The slab's 5 methods with dispersion agree on the sign, and span 0.80 eV, or 34% of r²SCAN+rVV10's value."}, {"quantity": "reaction energy with the by-product in the gas, from the reactants apart", "eV": {"r²SCAN+rVV10": 1.66, "HSE06-D3(BJ)": 1.66, "optB88-vdW": 1.38, "rev-vdW-DF2": 1.52, "ωB97M-V": 1.87}, "agreement": "The slab's 5 methods with dispersion agree on the sign, and span 0.49 eV, or 30% of r²SCAN+rVV10's value."}], "states": [{"state": "saddle 4", "is": "a saddle", "energy_eV": 2.47, "lengths_Å": {"H131–C147": 1.4, "Ru142–N98": 2.19, "N98–H131": 2.56, "Ru142–C143": 2.24, "Ru142–C144": 2.24, "Ru142–C145": 2.19, "Ru142–C146": 2.14, "Ru142–C147": 2.15}, "angles_deg": {"N98–H131–C147": 130, "Ru142–C147–H131": 52, "H131–N98–Ru142": 41, "C143–Ru142–N98": 103, "C144–Ru142–N98": 124, "C145–Ru142–N98": 162, "C146–Ru142–N98": 150, "C147–Ru142–N98": 113}, "imaginary_wavenumber_per_cm": 376, "bonded_neighbours_Å": {"N98": "Si87 1.70, Si71 1.70, Ru142 2.19", "H131": "C147 1.40, Ru142 1.69", "Ru142": "H136 1.67, H131 1.69, C146 2.14, C147 2.15, C145 2.19, C154 2.23, C143 2.24, C144 2.24, N98 2.19, Si88 2.81", "C143": "H148 1.08, C144 1.40, C147 1.47, Ru142 2.24", "C144": "H149 1.08, C143 1.40, C145 1.44, Ru142 2.24", "C145": "H150 1.08, C146 1.41, C144 1.44, Ru142 2.19", "C146": "H151 1.08, C145 1.41, C147 1.47, Ru142 2.14", "C147": "H152 1.09, H131 1.40, C146 1.47, C143 1.47, Ru142 2.15"}, "bader_charges_e": {"N98": -2.15, "H131": -0.01, "Ru142": 0.83, "C143": -0.09, "C144": -0.07, "C145": -0.1, "C146": -0.09, "C147": -0.08}, "gap_eV": {"r²SCAN+rVV10": 2.15, "HSE06-D3(BJ)": 3.23}, "dipole_e_Å": 0.19, "other_bonds_since_the_reactants": "Si88–Ru142 and H136–Ru142 formed, and Ru142–C153, Ru142–C155, Ru142–C156 and Ru142–C157 parted"}, {"state": "the path's end", "is": "a minimum", "energy_eV": 2.35, "lengths_Å": {"H131–C147": 1.1, "Ru142–N98": 2.13, "N98–H131": 3.69, "Ru142–C143": 2.44, "Ru142–C144": 2.35, "Ru142–C145": 2.18, "Ru142–C146": 2.15, "Ru142–C147": 2.57}, "bonded_neighbours_Å": {"N98": "Si87 1.71, Si71 1.72, Ru142 2.13", "H131": "C147 1.10", "Ru142": "H136 1.58, N98 2.13, C146 2.15, C154 2.16, C145 2.18, C144 2.35, C143 2.44, Si88 2.46", "C143": "H148 1.08, C144 1.38, C147 1.51, Ru142 2.44", "C144": "H149 1.07, C143 1.38, C145 1.44, Ru142 2.35", "C145": "H150 1.08, C146 1.41, C144 1.44, Ru142 2.18", "C146": "H151 1.08, C145 1.41, C147 1.52, Ru142 2.15", "C147": "H131 1.10, H152 1.10, C143 1.51, C146 1.52"}, "bader_charges_e": {"N98": -2.11, "H131": 0.02, "Ru142": 0.55, "C143": -0.12, "C144": -0.07, "C145": -0.11, "C146": -0.11, "C147": 0.01}, "gap_eV": {"r²SCAN+rVV10": 1.46, "HSE06-D3(BJ)": 2.38}, "dipole_e_Å": 0.27, "other_bonds_since_the_reactants": "Si88–Ru142 and H136–Ru142 formed, and Si88–H136, Ru142–C153, Ru142–C155, Ru142–C156 and Ru142–C157 parted"}, {"state": "the surface after the step", "is": "a minimum", "lengths_Å": {"Ru142–N98": 1.98}, "bonded_neighbours_Å": {"N98": "Si87 1.73, Si71 1.74, Ru142 1.98", "Ru142": "H136 1.60, N98 1.98, C154 2.16, C153 2.19, C157 2.20, C155 2.25, C156 2.28, Si88 2.40"}, "bader_charges_e": {"N98": -2.0, "Ru142": 0.5}, "gap_eV": {"r²SCAN+rVV10": 1.91, "HSE06-D3(BJ)": 2.95}, "band_edges_from_the_vacuum_eV": {"r²SCAN+rVV10": {"highest_filled": -4.86, "lowest_empty": -2.95}, "HSE06-D3(BJ)": {"highest_filled": -5.42, "lowest_empty": -2.47}}, "dipole_e_Å": 0.21, "other_bonds_since_the_reactants": "Si88–Ru142 and H136–Ru142 formed, and Si88–H136 parted"}], "notes_on_the_results": {"doubts": ["By the path's end, Si88–H136 parted too. The energies include that."]}}], "rates": {"about": "Rates are by transition-state theory, from each named method's energies on r²SCAN+rVV10's structures, with a value for each temperature. The spread is the range of the methods' logarithms. rev-vdW-DF2 and optB88-vdW are close kin, so their agreement shows little. Gases are ideal, with their translation, rigid rotation, symmetry number and spin. Calculated vibrations are r²SCAN+rVV10's harmonic ones, of the whole molecule and of the surface's light atoms that it engages. A small imaginary one counts as real, and any under 50 cm⁻¹ is raised to that. Estimated vibrations come from a rule of ours, which turns a gas's rigid motions into soft vibrations and is fitted to calculated ones, so their prefactors are only typical ones. On 919 calculated states, most of them outside that fit, it misses the free energy's thermal part by 12% on average (about 13-fold in a rate at 280 °C), and by far more with bulky ligands, so it's shifted to match a like calculated state where there is one. Every site is taken to cover 0.2 nm², to match the calculated one, to ignore its neighbours and to trap each molecule that strikes it while it's empty. Desorption follows from that by detailed balance. “At once” marks a constant over kT/h, about 10¹³ s⁻¹, where this theory fails and no spread is given. A reaction's rate is how fast an unreacted site is converted for good, if that were its only reaction. A product can fall back until its by-product leaves, or until a further step uses it up, which is assumed to take a second. Only the time that a site spends unreacted is counted, so a rate can exceed that step's. The rate includes the wait for a molecule, so it can't exceed the collisions, and methods that all reach that limit may still differ on the barrier. Tunnelling, other conformers and a weakly bound molecule's free gliding are left out, so the spread isn't the whole error. These are single steps on an ideal face, and not rates of growth.", "celsius": [150, 250, 350, 450], "gas_pressure_Pa": 10, "log10_collisions_with_a_site_per_second": [4.2, 4.2, 4.1, 4.1], "the_whole_molecule": {"vibrations": "calculated", "entropy_of_adsorption_J_per_mol_K_at_250_C_and_1_bar": -166, "desorption": {"log10_prefactor_per_second_at_250_C": 16.7, "arrhenius_activation_energy_eV_at_250_C": {"r²SCAN+rVV10": 0.52, "rev-vdW-DF2": 0.44, "optB88-vdW": 0.62, "HSE06-D3(BJ)": 0.65, "ωB97M-V": 0.64}, "log10_rate_constant_per_second": {"r²SCAN+rVV10": [10.4, 11.6, 12.4, 13.0], "rev-vdW-DF2": [11.4, 12.4, 13.1, "at once"], "optB88-vdW": [9.3, 10.7, 11.6, 12.3], "HSE06-D3(BJ)": [8.8, 10.3, 11.3, 12.0], "ωB97M-V": [9.0, 10.5, 11.5, 12.2], "spread": [2.6, 2.1, 1.8, null]}}, "log10_share_of_sites_taken_if_it_did_not_react": {"r²SCAN+rVV10": [-6.2, -7.5, -8.3, -8.9], "rev-vdW-DF2": [-7.2, -8.3, -9.0, -9.5], "optB88-vdW": [-5.0, -6.5, -7.5, -8.2], "HSE06-D3(BJ)": [-4.6, -6.2, -7.2, -7.9], "ωB97M-V": [-4.8, -6.3, -7.3, -8.1], "spread": [2.6, 2.1, 1.8, 1.6]}}, "reactions": [{"equation": "Si–H* + RuCp₂ → Si–Ru(C₅H₅)* + CpH", "vibrations": "calculated", "over_its_transition_state_from_the_bound_molecule": {"log10_prefactor_per_second_at_250_C": 12.6, "arrhenius_activation_energy_eV_at_250_C": {"r²SCAN+rVV10": 2.56, "rev-vdW-DF2": 2.43, "optB88-vdW": 2.42, "HSE06-D3(BJ)": 2.71, "ωB97M-V": 3.05}, "log10_rate_constant_per_second": {"r²SCAN+rVV10": [-17.9, -12.1, -8.1, -5.3], "rev-vdW-DF2": [-16.4, -10.8, -7.1, -4.4], "optB88-vdW": [-16.3, -10.7, -7.0, -4.3], "HSE06-D3(BJ)": [-19.6, -13.5, -9.3, -6.2], "ωB97M-V": [-23.7, -16.7, -12.0, -8.6], "spread": [7.4, 6.0, 5.0, 4.3]}}, "log10_reverse_rate_constant_per_second": {"r²SCAN+rVV10": [7.7, 8.6, 9.3, 9.7], "rev-vdW-DF2": [7.6, 8.6, 9.2, 9.7], "optB88-vdW": [7.2, 8.2, 8.9, 9.4], "HSE06-D3(BJ)": [6.3, 7.5, 8.3, 8.9], "ωB97M-V": [4.9, 6.4, 7.4, 8.1], "spread": [2.8, 2.2, 1.9, 1.6]}, "desorption_of_its_by_product": {"log10_rate_constant_per_second": {"r²SCAN+rVV10": [12.7, "at once", "at once", "at once"], "rev-vdW-DF2": ["at once", "at once", "at once", "at once"], "optB88-vdW": [12.6, "at once", "at once", "at once"], "HSE06-D3(BJ)": ["at once", "at once", "at once", "at once"], "ωB97M-V": ["at once", "at once", "at once", "at once"]}}, "log10_chance_that_a_colliding_molecule_reacts_before_it_leaves": {"r²SCAN+rVV10": [-28.4, -23.7, -20.6, -18.2], "rev-vdW-DF2": [-27.8, -23.3, -20.2, -17.9], "optB88-vdW": [-25.5, -21.4, -18.6, -16.6], "HSE06-D3(BJ)": [-28.5, -23.8, -20.6, -18.3], "ωB97M-V": [-32.7, -27.3, -23.5, -20.8], "spread": [7.2, 5.9, 4.9, 4.2]}, "log10_rate_per_site_per_second_if_it_were_the_only_reaction": {"r²SCAN+rVV10": [-24.1, -19.6, -16.4, -14.1], "rev-vdW-DF2": [-23.6, -19.1, -16.0, -13.8], "optB88-vdW": [-21.3, -17.3, -14.5, -12.5], "HSE06-D3(BJ)": [-24.2, -19.6, -16.5, -14.2], "ωB97M-V": [-28.5, -23.1, -19.4, -16.7], "spread": [7.2, 5.8, 4.9, 4.2]}}, {"equation": "N–H* + RuCp₂ → N–Ru(C₅H₅)* + CpH", "vibrations": "calculated and estimated", "over_its_transition_state_from_the_bound_molecule": {"log10_prefactor_per_second_at_250_C": 12.6, "log10_rate_constant_per_second": {"r²SCAN+rVV10": [-23.1, -16.2, -11.6, -8.3], "rev-vdW-DF2": [-21.7, -15.1, -10.7, -7.4], "optB88-vdW": [-21.3, -14.8, -10.4, -7.2], "HSE06-D3(BJ)": [-24.6, -17.5, -12.6, -9.1], "ωB97M-V": [-27.6, -19.9, -14.7, -10.9], "spread": [6.3, 5.1, 4.3, 3.7]}}, "log10_rate_per_site_per_second_if_it_were_the_only_reaction": {"r²SCAN+rVV10": [-29.3, -23.7, -19.9, -17.1], "rev-vdW-DF2": [-28.9, -23.4, -19.6, -16.9], "optB88-vdW": [-26.4, -21.4, -17.9, -15.4], "HSE06-D3(BJ)": [-29.3, -23.6, -19.8, -17.1], "ωB97M-V": [-34.1, -27.4, -22.9, -19.6], "spread": [7.7, 6.0, 5.0, 4.2]}}]}, "run_times": ["placing of the adsorbate's starts, by geometry alone: 5 s on 4 vCPUs (AMD EPYC).", "relaxations with a learned potential, and not DFT, 2 runs (162 atoms): 4 to 38 s each on one shared H100.", "anneals by molecular dynamics, and relaxations with a learned potential, and not DFT, 3 runs (151 to 162 atoms): 47 to 54 s each on one shared H100.", "search for poses with the learned potential PET-MAD-S 1.6.0 and D3 (162 atoms): 1,916 s on 16 vCPUs (Intel Xeon).", "r²SCAN+rVV10 relaxation, with the learned potential PET-MAD choosing the steps, 13 runs (141 to 162 atoms): 44 to 682 s each on 16 vCPUs (AMD EPYC, Intel Xeon).", "r²SCAN+rVV10 single point, with a search for lower electronic states, 25 runs (141 to 162 atoms): 49 to 496 s each on 16 vCPUs (AMD EPYC, Intel Xeon).", "r²SCAN+rVV10 relaxation of a molecule in the DFT code, with the learned potential PET-MAD choosing the steps, 3 runs (11 to 21 atoms): 24 to 97 s each on 8 vCPUs (AMD EPYC, Intel Xeon).", "r²SCAN+rVV10 single point of a molecule in the DFT code, with a search for lower electronic states, 3 runs (11 to 21 atoms): 27 to 57 s each on 8 vCPUs (AMD EPYC, Intel Xeon).", "search for the step's paths with the learned potential PET-MAD and D3(BJ), 2 runs (162 atoms): 7,028 to 13,832 s each on 16 vCPUs (AMD EPYC, Intel Xeon).", "first guesses at the step's saddles with the learned potential PET-MAD and D3(BJ), 2 runs (162 atoms): 449 to 665 s each on 16 vCPUs (Intel Xeon).", "searches for saddles and their ends with a learned potential, and not DFT, 6 runs (162 atoms): 36 to 495 s each on one shared H100.", "turning groups about their bonds, with no energies, 2 runs: 3 to 4 s each on 4 vCPUs (AMD EPYC, Intel Xeon).", "checks of the proposed structures with the learned potential PET-MAD and D3(BJ), 2 runs (162 atoms): 832 to 1,098 s each on 8 vCPUs (AMD EPYC, Intel Xeon).", "r²SCAN+rVV10 search for saddles and their ends in the DFT code, with the learned potential PET-MAD choosing the steps, 2 runs (162 atoms): 1,690 to 2,396 s each on 32 vCPUs (Intel Xeon).", "r²SCAN+rVV10 search for saddles and their ends in the DFT code, with the learned potential PET-MAD choosing the steps, 4 runs (162 atoms): 901 to 10,362 s each on 16 vCPUs (AMD EPYC, Intel Xeon).", "rev-vdW-DF2 single point of a molecule in the DFT code, with a search for lower electronic states, 3 runs (11 to 21 atoms): 20 to 52 s each on 8 vCPUs (AMD EPYC, Intel Xeon).", "optB88-vdW single point of a molecule in the DFT code, with a search for lower electronic states, 3 runs (11 to 21 atoms): 20 to 50 s each on 8 vCPUs (AMD EPYC, Intel Xeon).", "HSE06-D3(BJ) single point of a molecule in the DFT code, with a search for lower electronic states (21 atoms): 8 s on one H200.", "ωB97M-V single point of a molecule in the DFT code, with a search for lower electronic states (21 atoms): 20 s on one H200.", "HSE06-D3(BJ) single point of a molecule in the DFT code, with a search for lower electronic states, 2 runs (11 atoms): 23 to 60 s each on 8 vCPUs (AMD EPYC, Intel Xeon).", "ωB97M-V single point of a molecule in the DFT code, with a search for lower electronic states, 2 runs (11 atoms): 63 to 205 s each on 8 vCPUs (AMD EPYC, Intel Xeon).", "rev-vdW-DF2 single point, with a search for lower electronic states, 2 runs (141 to 162 atoms): 49 to 123 s each on 16 vCPUs (AMD EPYC, Intel Xeon).", "optB88-vdW single point, with a search for lower electronic states, 2 runs (141 to 162 atoms): 97 to 174 s each on 16 vCPUs (Intel Xeon).", "HSE06-D3(BJ) single point, with a search for lower electronic states, 2 runs (141 to 162 atoms): 178 to 353 s each on 16 vCPUs (AMD EPYC, Intel Xeon).", "ωB97M-V single point, with a search for lower electronic states, 2 runs (141 to 162 atoms): 489 to 903 s each on 16 vCPUs (AMD EPYC).", "rev-vdW-DF2 single points on 6 structures in the DFT code, with a search for lower electronic states (162 atoms): 786 s on 16 vCPUs (Intel Xeon).", "optB88-vdW single points on 6 structures in the DFT code, with a search for lower electronic states (162 atoms): 719 s on 16 vCPUs (Intel Xeon).", "HSE06-D3(BJ) single points on 6 structures in the DFT code, with a search for lower electronic states (162 atoms): 3,818 s on 16 vCPUs (Intel Xeon).", "ωB97M-V single points on 6 structures in the DFT code, with a search for lower electronic states (162 atoms): 18,294 s on 16 vCPUs (Intel Xeon).", "rev-vdW-DF2 single points on 7 structures in the DFT code, with a search for lower electronic states (162 atoms): 825 s on 16 vCPUs (Intel Xeon).", "optB88-vdW single points on 7 structures in the DFT code, with a search for lower electronic states (162 atoms): 1,135 s on 16 vCPUs (Intel Xeon).", "HSE06-D3(BJ) single points on 7 structures in the DFT code, with a search for lower electronic states (162 atoms): 4,921 s on 16 vCPUs (Intel Xeon).", "ωB97M-V single points on 7 structures in the DFT code, with a search for lower electronic states (162 atoms): 20,882 s on 16 vCPUs (Intel Xeon).", "r²SCAN+rVV10 force constants by finite differences in the DFT code, 8 runs (141 to 162 atoms): 549 to 2,156 s each on 16 vCPUs (AMD EPYC, Intel Xeon).", "r²SCAN+rVV10 force constants by finite differences in the DFT code, 2 runs (11 to 21 atoms): 385 to 1,027 s each on 8 vCPUs (AMD EPYC, Intel Xeon)."]}